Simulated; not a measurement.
{"formula": "CrFeAs", "space_group": "P-62m", "property": "relaxed structure and formation energy", "method": {"name": "r²SCAN", "program": "dft", "known_error": "On magnetic metals in our tests, it missed measured formation enthalpies by 0.08 eV per atom and volumes by 2% on average. Its competing phases and elements may have used any of our builds. Put on one zero, their energies agreed within 0.13 meV per atom in nine of ten, but about one magnetic run in fifty ended in another state."}, "notes": ["A learned potential took the relaxation's first steps, and DFT finished it. No distortion of lower symmetry was looked for, except any that an order of spins or orbitals brings, so the crystal may be unstable against one.", "The hull is built from a list of measured and predicted phases of these elements, in the same method. Most of those were relaxed by a learned potential and then loosely by DFT, which in a few left the potential's cell as it was.", "In our tests the cohesive energies of 22 transition metals missed by 0.4 eV per atom on average, and a compound carries its elements' errors in proportion.", "The states at the Fermi level are averaged over about 0.1 eV.", "A label such as As1 counts that element's sites, in the structure's order.", "The relaxed crystal is itself among the listed phases, one from the Materials Project.", "r²SCAN puts the magnetic metals Cr, Fe and Co too low in energy beside many of their compounds, so one that has been made can seem unstable, most of all where that element is among its competing phases. In our tests, the formation energies of CoSb, Co₂P, Zr₂Co, HfCo₂, FeGe, FeSi and Cr₃Si lay about 0.1 to 0.2 eV per atom above measured ones, but those of Pt's alloys with Cr or Fe (CrPt₃, FePt, FePt₃ and Fe₃Pt) lay about as far below.", "r²SCAN can give a metal moments that are too large, or that the real one lacks, and can choose the wrong order.", "r²SCAN's large moments on Cr made several metals' volumes over 5% too large in our tests."], "values": {"formation_energy_eV_per_atom": -0.142, "energy_above_hull_meV_per_atom": 127, "cohesive_energy_eV_per_atom": 3.82, "band_gap_eV": 0.0, "states_at_fermi_level_per_eV_per_atom": 0.7, "unenhanced_sommerfeld_coefficient_mJ_per_K2_per_mol_of_atoms": 1.66, "density_g_per_cm3": 6.97, "volume_Å3_per_atom": 14.52, "magnetic_order": "ferrimagnetic", "kind_of_order_is_decided_in_this_method": true, "net_moment_μB_per_formula_unit": 1.14, "dimensions_of_bonding": 3, "is_polar": false, "nearest_neighbours_Å": {"Fe–As": 2.42, "Cr–As": 2.58}, "neighbours": {"Cr": "5 As (1 at 2.58 and 4 at 2.70 Å), 6 Fe (2 at 2.90 and 4 at 2.98 Å) and 4 Cr at 3.24 Å", "Fe": "4 As (2 at 2.42 and 2 at 2.46 Å), 2 Fe at 2.58 Å and 6 Cr (2 at 2.90 and 4 at 2.98 Å) [FeAs₄ tetrahedron, angles 96 to 114°]", "As1": "6 Fe at 2.46 Å and 3 Cr at 2.58 Å", "As2": "3 Fe at 2.42 Å and 6 Cr at 2.70 Å [AsFe₃Cr₆ tricapped trigonal prism]"}, "lowest_mixture_of_other_formulas": [{"formula": "CrAs", "space_group": "P6_3/mmc", "share_of_atoms": 0.667, "formation_energy_eV_per_atom": -0.404, "structure_is_from": "the Materials Project"}, {"formula": "Fe", "share_of_atoms": 0.333}], "energy_above_that_mixture_meV_per_atom": 127}, "measured": ["Measured: band gap 0 eV (metallic, no gap)."], "structure": {"cell": {"a": 6.218, "c": 3.903}, "sites": [["Cr", "3f", 0.4155, 0, 0], ["Fe", "3g", 0.7601, 0, 0.5], ["As", "1a", 0, 0, 0], ["As", "2d", "1/3", "2/3", 0.5]], "relaxed_in": "r²SCAN", "before_relaxation": {"source": "a calculated one from the Materials Project", "space_group": "P-62m", "cell": {"a": 6.069, "c": 3.684}, "sites": [["Cr", "3f", 0.4126, 0, 0], ["Fe", "3g", 0.7535, 0, 0.5], ["As", "1a", 0, 0, 0], ["As", "2d", "1/3", "2/3", 0.5]]}}, "notes_on_the_results": {"notes": ["Through its 5 As, Cr shares edges with 6 Cr and 6 Fe, and corners with 10 Cr (Cr–As–Cr 120 to 140°) and 6 Fe. Through its 4 As, Fe shares edges with 6 Cr and 2 Fe, and corners with 6 Cr and 10 Fe (Fe–As–Fe 105 to 145°).", "The formation energy is relative to antiferromagnetic bcc Cr, ferromagnetic bcc Fe and black As (not its usual form).", "Another structure of this formula, one built by analogy with a form of CrFeP, in space group Pnma, lies 15 meV per atom below the crystal. That structure has a formation energy of −0.158 eV per atom and 14.6 Å³ per atom, and is listed with 12 atoms in its primitive cell. On its own mesh of k-points, that structure's gap is zero in r²SCAN (a full calculation may find another magnetic order, and a gap that differs by about 1 eV)."]}, "run_times": {"relaxation_and_ground_state": ["The learned potential PET-OMat, first guess at the structure, which DFT may not use (9 atoms): 7 s on 4 vCPUs (AMD EPYC).", "r²SCAN single point, 26 runs: from 10 s (9 atoms, 112 k-points, spin-polarised) to 1.9 min (9 atoms, 432 k-points, spin-polarised, light settings) on 4 vCPUs, summing to 18 min.", "r²SCAN single point, 6 runs (spin-polarised): from 13 s (9 atoms, 832 k-points) to 34 s (18 atoms, 216 k-points, light settings) on 16 vCPUs, summing to 2.1 min.", "r²SCAN relaxation, 9 runs (spin-polarised): from 11 s (9 atoms, 360 k-points, 4 steps) to 75 s (9 atoms, 396 k-points, 9 steps) on 16 vCPUs, summing to 4.7 min.", "r²SCAN relaxation, 5 runs (spin-polarised): from 61 s (9 atoms, 396 k-points, 11 steps) to 3.1 min (18 atoms, 162 k-points, 8 steps) on 4 vCPUs, summing to 10 min.", "r²SCAN single point, 2 runs (9 atoms, spin-polarised, light settings): 35 s (396 k-points) and 70 s (432 k-points) on 4 vCPUs.", "r²SCAN single point with band energies (9 atoms, 832 k-points, bands at 168 k-points, spin-polarised): 31 s on 16 vCPUs (Intel Xeon).", "Together these used 4.0 vCPU-hours."]}}